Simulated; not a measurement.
{"formula": "NO3Br", "space_group": "P2_12_12_1", "property": "piezoelectric response", "method": {"name": "r²SCAN+rVV10, from the Berry phases and stresses of strained cells, the Born charges and the vibrations at Γ, at 0 K, with the response to a field in r²SCAN", "program": "dft", "known_error": "In our tests of r²SCAN on three crystals like wurtzite, d₃₃ was 2 to 20% from the measured one, and a soft crystal's coefficients, or those whose electrons' and atoms' parts largely cancel, can be much further off."}, "notes": ["The coefficients are the independent ones of one domain, in Voigt's notation, with x along a and y in the plane of a and b. e is for a held strain, and d for a free crystal. Both change sign in the inverted crystal.", "The remaining notes are on the crystal's structure and ground state.", "The gap in r²SCAN+rVV10 is typically 20 to 30% too narrow, by our tests."], "caution": "Some of these results are doubtful; see the notes after them.", "values": {"largest_longitudinal_e_C_per_m2": 0.08, "largest_longitudinal_d_pC_per_N": 3.2, "largest_shear_d_pC_per_N": 19.1, "size_of_hydrostatic_d_pC_per_N": 0.0, "largest_longitudinal_g_mV_m_per_N": 46.4, "largest_thickness_coupling_k2_percent": 0.3, "largest_shear_thickness_coupling_k2_percent": 1.0, "largest_clamped_film_e31f_C_per_m2": 0.23, "largest_harvesting_figure_GPa": 0.18, "e_C_per_m2": {"e14": 0.0, "e25": 0.01, "e36": -0.23}, "d_pC_per_N": {"d14": 0.9, "d25": 1.8, "d36": -19.1}, "elastic_constants_GPa": {"C11": 14.0, "C12": 14.1, "C13": 8.6, "C22": 18.3, "C23": 2.1, "C33": 68.0, "C44": 3.3, "C55": 3.7, "C66": 11.9}}, "structure": {"cell": {"a": 4.078, "b": 6.507, "c": 11.492}, "sites": [["N", "4a", 0.1722, 0.0131, 0.4719], ["Br", "4a", 0.2394, 0.0202, 0.2308], ["O", "4a", 0.0287, 0.0745, 0.5618], ["O", "4a", 0.0319, 0.0945, 0.3768], ["O", "4a", 0.0988, 0.1008, 0.9669]], "relaxed_in": "r²SCAN+rVV10", "starting_structure": "a calculated one from the Materials Project"}, "ground_state": {"method": "r²SCAN+rVV10", "program": "dft", "energy_above_hull_meV_per_atom": 39, "magnetic_order": "none"}, "notes_on_the_results": {"notes": ["The longitudinal e is largest in size along (x, y, z) = (0.58, 0.58, 0.58), at −0.08 C/m². Of that, −0.02 comes from the electrons with the atoms held, and −0.06 from the atoms' shifts, to which the vibration at 1183 cm⁻¹ (50% O and 49% N, by kinetic energy) gives −0.16.", "A plate's most nearly longitudinal thickness vibration has a coupling k² of up to 0.3%, with the plate's normal along (x, y, z) = (0.65, 0.65, 0.39). Along it, the static permittivity with the cell held is 7.6, and the stiffness against stretching is 24 GPa. A shear thickness vibration's k² is up to 1.0%, with the normal along (x, y, z) = (0.81, 0.00, 0.58). Its motion is along (x, y, z) = (0.00, 1.00, 0.00), with an e of 0.11 C/m² in size and a stiffness at zero field of 9.0 GPa. The static permittivity along that normal is 13.9.", "In a film that its substrate holds in the plane, the transverse coefficient e₃₁,f, which is the charge on its faces for a stretch in the plane, is up to 0.23 C/m² in size, with the film's normal along (x, y, z) = (0.11, 0.11, 0.99). With that normal, e₃₁,f is +0.23 C/m² for a stretch along (x, y, z) = (−0.70, 0.71, 0.00), against −0.19 for one across that. Of the +0.23, +0.05 comes from the electrons with the atoms held, and +0.18 from the atoms' shifts, to which the vibration at 1183 cm⁻¹ (50% O and 49% N, by kinetic energy) gives +0.41. The harvesting figure e₃₁,f²/ε is up to 0.18 GPa, with the normal along (x, y, z) = (0.40, 0.38, 0.83), where e₃₁,f is 0.20 C/m² in size and the film's relative permittivity is 26.1.", "In size, the largest longitudinal d is 3.2 pC/N, along (x, y, z) = (0.58, 0.58, 0.58). The largest voltage coefficient g of a plate with electrodes on its faces, which is d over the free crystal's permittivity, both along its normal, is 46.4 mV m/N, along (x, y, z) = (0.69, 0.69, 0.24). The largest shear coefficient of any cut is 19.1 pC/N in size, with the field along c, and the shear in the plane normal to the field. The crystal isn't polar, so an equal pressure on all sides gives no polarisation.", "Without the outer atoms of its molecular groups or complex anions, the crystal is within 0.2 Å of having an inversion centre. So the effect rests on the orientation that those have here."]}, "run_times": {"this_property": ["r²SCAN+rVV10 finite-difference Γ-point phonons with their ground state (20 atoms, 60 k-points): 2.6 min on 16 vCPUs (Intel Xeon).", "r²SCAN DFPT permittivity and Born charges with their ground state (20 atoms, 60 k-points, further k-points of its own for the field's response): 63 s on 16 vCPUs (AMD EPYC).", "r²SCAN+rVV10 single point with Berry-phase polarisation (20 atoms, 72 k-points): 26 s on 4 vCPUs (Intel Xeon).", "r²SCAN+rVV10 single point with Berry-phase polarisation, 6 runs (20 atoms, 72 k-points): 6 to 15 s each on 16 vCPUs, summing to 63 s.", "Together these used 77 vCPU-minutes."]}}